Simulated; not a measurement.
{"formula": "Na3Ca3GaP4", "space_group": "P6_3mc", "property": "dielectric response", "method": {"name": "r²SCAN perturbation theory, at 0 K", "program": "dft", "known_error": "In our tests against measurements, in r²SCAN, electronic permittivities of main-group and closed-shell compounds were typically 4% too high (65 crystals), and static ones under 20 were 4% off (85, mostly measured at room temperature)."}, "notes": ["In our tests on crystals that have gaps under 1.5 eV and no Pb or Bi, the electronic permittivity was up to 40% off.", "The indices and the reflectance, at normal incidence, hold well below the gap and above the vibrations, and the polarisability is by Clausius and Mossotti's relation. A single permittivity is a mean over directions, and the single index and the reflectance follow from the mean electronic permittivity. The principal indices are listed lowest first, and the birefringence is their spread.", "Tensors have x along a and y in the plane of a and b, and a Born tensor is that of the atom at its site's listed position, with a row for each direction of the field. An element's sites are numbered in the structure's order.", "The listed frequencies are harmonic, at Γ and transverse, with each degenerate set given once. Stability away from Γ wasn't calculated.", "The static permittivity is for a cell that keeps its shape, so it leaves out any part from a piezoelectric strain.", "The remaining notes are on the crystal's structure and ground state.", "The gap in r²SCAN is typically 20 to 30% too narrow, by our tests."], "caution": "Some of these results are doubtful; see the notes after them.", "values": {"static_permittivity": 14.4, "electronic_permittivity": 6.7, "ionic_permittivity": 7.7, "refractive_index": 2.59, "principal_refractive_indices": [2.546, 2.546, 2.673], "birefringence": 0.126, "reflectance_below_the_gap": 0.196, "electronic_polarisability_Å3_per_formula_unit": 39.8, "static_permittivity_tensor": [[13.6, 0, 0], [0, 13.6, 0], [0, 0, 15.9]], "electronic_permittivity_tensor": [[6.48, 0, 0], [0, 6.48, 0], [0, 0, 7.14]], "born_charges_e": [{"site": "Na", "mean": 1.08, "tensor": [[1.04, 0.19, -0.06], [0.19, 1.25, 0.03], [-0.15, 0.09, 0.95]]}, {"site": "Ca", "mean": 2.13, "tensor": [[2.42, -0.78, -0.56], [-0.78, 1.52, 0.32], [-0.16, 0.09, 2.44]]}, {"site": "Ga", "mean": 1.7, "tensor": [[1.53, 0, 0], [0, 1.53, 0], [0, 0, 2.06]]}, {"site": "P1", "mean": -3.06, "tensor": [[-2.59, 0, 0], [0, -2.59, 0], [0, 0, -4.02]]}, {"site": "P2", "mean": -2.76, "tensor": [[-2.69, -0.13, -0.27], [-0.13, -2.84, 0.15], [-0.15, 0.09, -2.74]]}], "infrared_active_frequencies_cm-1": [90, 116, 117, 150, 157, 166, 170, 173, 184, 199, 205, 207, 224, 267, 287, 335, 336], "permittivity_that_each_adds": [0.13, 0.29, 0.16, 0.2, 0.0, 0.52, 0.99, 1.14, 0.0, 0.03, 2.18, 0.05, 1.13, 0.31, 0.23, 0.02, 0.32], "other_optical_frequencies_cm-1": [88, 98, 105, 112, 117, 122, 125, 133, 141, 149, 154, 161, 162, 184, 212, 219, 224, 239, 256, 257, 260, 260, 290, 321, 335], "highest_polar_longitudinal_frequency_cm-1": 359}, "structure": {"cell": {"a": 9.15, "c": 7.017}, "sites": [["Na", "6c", 0.1364, 0.8636, 0], ["Ca", "6c", 0.4757, 0.5243, 0.3272], ["Ga", "2b", "1/3", "2/3", 0.7064], ["P", "2b", "1/3", "2/3", 0.0551], ["P", "6c", 0.1913, 0.8087, 0.5998]], "relaxed_in": "r²SCAN", "starting_structure": "a measured one from the Crystallography Open Database"}, "ground_state": {"method": "r²SCAN", "program": "dft", "energy_above_hull_meV_per_atom": 0, "magnetic_order": "none"}, "notes_on_the_results": {"notes": ["The k-mesh may be coarse for the vibrations. It wasn't refined further, since a small error in their forces would change the static permittivity by under 4%.", "The least direct gap is only 1.14 eV in r²SCAN, whose gaps are usually too narrow, so the electronic permittivity and the figures that grow with it may be too large. In our tests r²SCAN's ε∞ was 7% above measurement in GaAs, but 29% in Cu₂O, whose band edge has d states.", "Of the 7.70 that the ions add to the mean permittivity, 2.18 comes from the vibration at 205 cm⁻¹ (kinetic energy 66% P and 19% Ca), 1.14 from that at 173 cm⁻¹ (53% Ca, 21% Na and 19% P) and 1.13 from that at 224 cm⁻¹ (79% P and 14% Ca). The lowest vibration that adds 0.1 or more is at 90 cm⁻¹ (79% Na and 12% Ca), and adds 0.13. The polar vibrations' mean frequency, weighted by what each adds and taken over inverse squares, is 181 cm⁻¹.", "The lowest optical vibration's kinetic energy is 49% Ca, 30% Na and 21% P, and the highest one's 68% P and 23% Ga."]}, "run_times": {"this_property": ["r²SCAN DFPT Γ-point phonons, permittivity and Born charges with their ground state (22 atoms, 80 k-points, further k-points of its own for the field's response): 2.2 min on 16 vCPUs (AMD EPYC)."]}}